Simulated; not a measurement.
{"formula": "K3Gd3P4S16", "space_group": "C2/c", "property": "electric field gradients and quadrupole couplings", "method": {"name": "r²SCAN+rVV10", "program": "dft", "known_error": "In our tests on 74 crystals, none a known magnet or with a U, 83 quadrupole couplings lay typically 10% from the measured ones, but small ones can be far off, and in four salts with nearly degenerate d orbitals Fe's Mössbauer splittings were mostly 1.6 to 3 times too large."}, "notes": ["The gradients are for atoms at rest. Vzz is the tensor's principal value of largest size. A coupling is the size of eQVzz/h, for the isotope's tabulated quadrupole moment Q (Stone, IAEA, INDC(NDS)-0833, 2021). A site's number counts its element's sites in the structure's order.", "Spin–orbit coupling is left out, which can move the gradients at and beside Gd. In our tests it moved some heavy elements' by next to nothing, and Bi's in Bi₂Se₃ by over half.", "The gradient at Gd1 and Gd2 is less sure than the known error says: in our tests on three metals, Gd's was 0.4 to 1.6 times the measured one.", "The gradients are those of the magnetic state, whose order, uneven filling of the orbitals or slight distortion can give a site a gradient or an asymmetry that the structure's symmetry forbids. Where it makes a site's atoms differ, the largest is given. An NQR line leaves out the hyperfine field of that order, which would split it.", "The remaining notes are on the crystal's structure and ground state.", "The gap in r²SCAN+rVV10 is typically 20 to 30% too narrow, by our tests.", "r²SCAN+rVV10 can choose the wrong magnetic order, or give one to a crystal that really has none."], "caution": "Some of these results are doubtful; see the notes after them.", "structure": {"cell": {"a": 15.991, "b": 11.561, "c": 14.473, "beta": 90.6}, "sites": [["K", "4a", 0, 0, 0], ["K", "8f", 0.2091, 0.1789, 0.338], ["Gd", "4e", 0, 0.7504, 0.25], ["Gd", "8f", 0.1301, 0.3823, 0.0124], ["P", "8f", 0.0817, 0.3164, 0.5228], ["P", "8f", 0.185, 0.1463, 0.8605], ["S", "8f", 0.0068, 0.2626, 0.4161], ["S", "8f", 0.0194, 0.4362, 0.6045], ["S", "8f", 0.0915, 0.0484, 0.8056], ["S", "8f", 0.1113, 0.1826, 0.6071], ["S", "8f", 0.1584, 0.3169, 0.8272], ["S", "8f", 0.1853, 0.3956, 0.4729], ["S", "8f", 0.1863, 0.1329, 0.0015], ["S", "8f", 0.2012, 0.3985, 0.189]], "relaxed_in": "r²SCAN+rVV10", "starting_structure": "a calculated one from the Materials Project"}, "values": {"sites": {"K1": {"Vzz_1e21_V_per_m2": -0.99, "asymmetry": 0.57, "Vzz_axis": "at 19° to its shortest bond (to S)", "isotope": "39K", "quadrupole_coupling_size_MHz": 1.44, "highest_NQR_line_MHz": 0.76}, "K2": {"Vzz_1e21_V_per_m2": -0.71, "asymmetry": 0.15, "Vzz_axis": "at 28° to its shortest bond (to S)", "isotope": "39K", "quadrupole_coupling_size_MHz": 1.04, "highest_NQR_line_MHz": 0.521}, "Gd1": {"Vzz_1e21_V_per_m2": -8.41, "asymmetry": 0.38, "isotope": "155Gd", "quadrupole_coupling_size_MHz": 258, "highest_NQR_line_MHz": 132}, "Gd2": {"Vzz_1e21_V_per_m2": 7.24, "asymmetry": 0.92, "isotope": "155Gd", "quadrupole_coupling_size_MHz": 222, "highest_NQR_line_MHz": 126}, "P1": {"Vzz_1e21_V_per_m2": 1.9, "asymmetry": 0.69}, "P2": {"Vzz_1e21_V_per_m2": 1.35, "asymmetry": 0.52}, "S1": {"Vzz_1e21_V_per_m2": 18.1, "asymmetry": 0.33, "isotope": "33S", "quadrupole_coupling_size_MHz": 30.4, "highest_NQR_line_MHz": 15.5}, "S2": {"Vzz_1e21_V_per_m2": 15.6, "asymmetry": 0.1, "isotope": "33S", "quadrupole_coupling_size_MHz": 26.1, "highest_NQR_line_MHz": 13.1}, "S3": {"Vzz_1e21_V_per_m2": 18.0, "asymmetry": 0.27, "isotope": "33S", "quadrupole_coupling_size_MHz": 30.3, "highest_NQR_line_MHz": 15.3}, "S4": {"Vzz_1e21_V_per_m2": 18.0, "asymmetry": 0.22, "isotope": "33S", "quadrupole_coupling_size_MHz": 30.1, "highest_NQR_line_MHz": 15.2}, "S5": {"Vzz_1e21_V_per_m2": 16.8, "asymmetry": 0.07, "isotope": "33S", "quadrupole_coupling_size_MHz": 28.1, "highest_NQR_line_MHz": 14.1}, "S6": {"Vzz_1e21_V_per_m2": 17.7, "asymmetry": 0.19, "isotope": "33S", "quadrupole_coupling_size_MHz": 29.7, "highest_NQR_line_MHz": 15.0}, "S7": {"Vzz_1e21_V_per_m2": 17.4, "asymmetry": 0.24, "isotope": "33S", "quadrupole_coupling_size_MHz": 29.2, "highest_NQR_line_MHz": 14.7}, "S8": {"Vzz_1e21_V_per_m2": 17.7, "asymmetry": 0.08, "isotope": "33S", "quadrupole_coupling_size_MHz": 29.7, "highest_NQR_line_MHz": 14.8}}}, "ground_state": {"method": "r²SCAN+rVV10", "program": "dft", "energy_above_hull_meV_per_atom": 0, "magnetic_order": "ferromagnetic", "kind_of_order_is_decided_in_this_method": false}, "notes_on_the_results": {"notes": ["Where the asymmetry is near 1, Vzz's sign and axis say little.", "The remaining notes are on the crystal's structure and ground state.", "The magnetic order is undecided, since the lowest states are too close to rank with confidence."]}, "run_times": {"this_property": ["r²SCAN+rVV10 single point with electric field gradients, 2 runs (52 atoms, 32 k-points, spin-polarised): 4.5 to 9.8 min each on 16 vCPUs (AMD EPYC)."]}}